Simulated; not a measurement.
{"formula": "KLaTe2", "space_group": "R-3m", "property": "point defect", "of": {"defect": "La vacancy"}, "method": {"name": "r²SCAN+rVV10 supercell at one k-point, searched from several starting structures in PBEsol, corrected for its size, and set against HSE06's band edges", "program": "VASP 6.6.1, with our DFT code for the band edges and the permittivity, and pydefect 0.10.1 for the correction", "known_error": "This sort of defect wasn't checked systematically, but donors' levels deeper than 0.1 eV were 0.4 eV from measured ones on average, and anion vacancies' 0.6 eV, and localised holes were up to 0.8 eV too deep; formation energies were 0.5 eV off for Schottky and Frenkel pairs, nearly all in halides, and a like calculation of neutral oxygen vacancies was 0.8 eV off."}, "notes": ["Charges from +3 to −3 were calculated, in a supercell of 48 atoms whose images lie 12.7 Å apart. There, at one mean-value k-point, away from Γ, VASP relaxed 41 defect structures with PBEsol, and then, with r²SCAN+rVV10, the best at each charge that the defect held. A relaxation stops, often at its first step in the second functional, once it is predicted to gain under 4 meV more in the first or 8 meV in the second, and that gain is counted. One that runs out of steps may have up to 50 meV left. The size correction (after Kumagai and Oba) uses a static permittivity of 7.5 to 13.7 by axis.", "The remaining notes are on the crystal's structure and ground state.", "The gap in r²SCAN+rVV10 is typically 20 to 30% too narrow, by our tests.", "With spin–orbit coupling a gap in r²SCAN+rVV10 is usually too narrow, so it needn't be nearer the real one than the gap without."], "caution": "Some of these results are doubtful; see the notes after them.", "structure": {"cell": {"a": 4.686, "c": 24.219}, "sites": [["K", "3a", 0, 0, 0], ["La", "3b", 0, 0, 0.5], ["Te", "6c", 0, 0, 0.2402]], "relaxed_in": "r²SCAN+rVV10", "starting_structure": "a measured one from the Crystallography Open Database"}, "values": {"host_band_gap_eV": 2.2, "stable_charges": [3, 2, 1, -2, -3], "further_charges_may_be_stable": true, "transition_levels": [{"charges": "+3/+2", "above_valence_band_eV": 0.16, "below_conduction_band_eV": 2.05}, {"charges": "+2/+1", "above_valence_band_eV": 0.4, "below_conduction_band_eV": 1.8}, {"charges": "+1/-2", "above_valence_band_eV": 0.9, "below_conduction_band_eV": 1.3}, {"charges": "-2/-3", "above_valence_band_eV": 1.24, "below_conduction_band_eV": 0.97, "kind": "hole localised at the defect"}], "formation_energy_with_fermi_level_at_valence_band_top_eV": {"+3": 1.1, "+2": 1.26, "+1": 1.67, "0": 3.12, "-1": 3.65, "-2": 4.37, "-3": 5.6}, "formation_energy_with_fermi_level_in_mid_gap_eV": 2.16, "growth_for_these_energies": {"favours_the_defect": "most", "chemical_potentials_from_elements_at_0_K_eV": {"La": -4.78}, "in_equilibrium_with": ["solid K₂Te₃ from the Materials Project", "solid KLa₃Te₈ (structure by analogy)"]}, "opposite_growth": {"chemical_potentials_from_elements_at_0_K_eV": {"La": -0.71}, "in_equilibrium_with": ["solid K₂Te from the Materials Project", "solid LaTe from the Materials Project"], "adds_to_formation_energy_eV": 4.07}, "unpaired_electrons": {"+3": 0, "+2": 1, "+1": 0, "-2": 1, "-3": 0}, "capture_of_a_carrier": {"charge_before": -2, "captures": "electron", "zero_phonon_line_eV": 0.97, "relaxation_energy_eV": 0.35, "mean_phonon_energy_meV": 15, "huang_rhys_factor": 24.0, "classical_barrier_to_nonradiative_capture_eV": 0.27, "emission_peak_if_radiative_eV": 0.62, "emission_width_at_300_K_eV": 0.32}}, "ground_state": {"method": "r²SCAN+rVV10", "program": "our DFT code", "energy_above_hull_meV_per_atom": 0, "magnetic_order": "none"}, "notes_on_the_results": {"notes": ["Aligned by the mean electrostatic potential, HSE06's valence-band top lies 0.18 eV below r²SCAN+rVV10's, and its conduction-band bottom 0.11 eV above r²SCAN+rVV10's, whose gap is 1.91 eV with the supercell's settings. These values leave out spin–orbit coupling, which narrows the ground state's gap by 0.25 eV. Unless it is said below, a deep level stays put while those edges move, so its depth changes by that edge's shift.", "The level (+1/−2) takes more than one electron at once (negative U), and there the charge 0 lies 0.55 eV higher and −1 lies 0.18 eV higher. At the level (−2/−3) the hole is localised on a single Te (one with 3 K and 2 La neighbours). Its energy is taken from the orbital that it empties, in the distorted cell with that orbital filled, since r²SCAN would spread it out, and moves with the valence-band top from r²SCAN to HSE06.", "At a charge of −3, its 6 nearest Te (at first 3.24 Å away) move about 0.15 Å outwards. At a charge of +1, one Te atom nearby moves 2.8 Å, into the empty site, and then has 4 Te at 3.05 to 3.09 Å. At a charge of +2, with one unpaired electron and 88% of the atoms' spin on two Te, one Te atom nearby moves 3.2 Å, into the empty site, and then has 5 Te at 3.03 to 3.29 Å. At a charge of +3, one Te atom nearby moves 3.6 Å, into the empty site, and then has 5 Te at 2.79 to 3.05 Å. At a charge of −2 the defect has the localised hole. 60% of its orbital is on one Te, with 6% on another Te, 4.5 Å away. The first Te's 2 bonds to La, of 3.14 Å, lengthen by 0.15 Å, and its 3 bonds to K, of 3.41 to 3.48 Å, lengthen by between 0.08 and 0.16 Å.", "At a charge of −1 it or the atoms near it can rearrange, but the best such structure that was found misses being stable by 0.18 eV where it comes nearest: its 6 nearest Te (at first 3.24 Å away) move by up to 0.3 Å outwards and 0.8 Å inwards, and two Te have formed a bond of 2.78 Å.", "At a charge of −2 the defect can capture an electron from the conduction-band bottom, which frees 0.97 eV. The atoms then move, by 4.0 amu^½ Å in mass-weighted distance, and give 0.35 eV to phonons, so the emission peaks at 0.62 eV. Of that relaxation, 0.13 eV is the correction for the cell's size, mostly for the ions' polarisation beyond it. The motion and its forces are only those within the cell. By the forces that set off that motion, the phonons' mean energy is 15 meV, and so the Huang–Rhys factor is 24. That makes the band 0.17 eV wide at half its height in the cold, and 0.32 eV at 300 K. The two states' parabolas cross 0.27 eV up, which is the classical barrier to capture without light. Any error in HSE06's gap passes into these energies. Stiff modes rule the phonons' mean energy, so the Huang–Rhys factor is a lower bound. In our tests in GaN, this method's emission peaks were 0.15 to 0.9 eV too low.", "At a charge of −1 or above, the vacancy's holes can bond the anions around it in many ways. So further starting structures brought those anions together, or moved one towards the empty site. The most promising new structures, if any, were also relaxed in r²SCAN+rVV10, and count where it finds them clearly lower. A still lower one isn't ruled out. Much of the conduction-band bottom lies on La, whose 4f levels r²SCAN+rVV10 misplaces, so the defect's levels are less sure than usual. That near the valence-band top, and at so high a charge, (+3/+2) may not lie in the gap at all, given the error of the correction for the cell's size.", "With the Fermi level at the conduction-band bottom, K on La's site and a distant vacancy of K together cost 0.9 eV less, so there this vacancy may turn into such a pair.", "With the Fermi level less than 0.34 eV below the conduction-band bottom its energy is below zero, so it would form until it had pushed the Fermi level back.", "The size correction reaches 1.9 eV, so the energy at a charge of −3 is less sure. The level (+3/+2) lies inside r²SCAN's own valence band, and would leave the gap if it moved with that edge to HSE06's. At a charge of +1, +2 and +3 it has in effect become Te on La's site beside a vacancy of Te. No barrier to that change was calculated, so a plain vacancy may persist, with other levels. Only the nearest neighbours are listed, so longer bonds may be left out."]}, "run_times": {"this_property": ["Our DFT code, r²SCAN single point, 2 runs (4 atoms): 5 s (64 k-points) and 7 s (256 k-points) on 4 vCPUs (AMD EPYC).", "Our DFT code, r²SCAN single point with band energies, 2 runs (4 atoms, 64 k-points): 5 s (bands at 13 k-points) and 7 s (bands at 48 k-points) on 4 vCPUs (AMD EPYC).", "Our DFT code, HSE06 single point with band energies (4 atoms, 64 k-points, bands at 1 k-point): 24 s on 16 vCPUs (AMD EPYC).", "Our DFT code, r²SCAN single point with band energies (4 atoms, 108 k-points, bands at 4 k-points): 6 s on 4 vCPUs (AMD EPYC).", "Our DFT code, r²SCAN DFPT Γ-point phonons, permittivity and Born charges with their ground state (4 atoms, 108 k-points, further k-points of its own for the field's response): 29 s on 4 vCPUs (AMD EPYC).", "pydefect, finite-size charge corrections, 50 runs: 2 to 4 s each on 4 vCPUs (AMD EPYC), summing to 2.0 min.", "Its runs, timed or not, include those on the perfect crystal, and any on an element, but not those behind its hull of competing phases."]}}